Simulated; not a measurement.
{"formula": "Tl2CuAsCl6", "space_group": "Fm-3m", "property": "effective masses", "method": {"name": "r²SCAN without spin–orbit coupling or phonons, as the bare bands' conductivity masses, averaged over each edge's carriers at 300 K", "program": "The DFT code and BoltzTraP2 26.3.1"}, "notes": ["The distance to the next band is the least at one k-point, among the states within 0.1 eV of the edge.", "The remaining notes are on the crystal's structure and ground state.", "r²SCAN binds monovalent Cu in halides too weakly against divalent Cu and the metal, by 0.3 to 0.5 eV for each Cu atom in our tests against measurement. So it makes the real CuCl, CuBr and CuI unstable, and halides with less Cu too stable.", "r²SCAN puts Cu's and Ag's filled d levels too high, so such a compound's gap is typically 1 to 2 eV too narrow, and can close."], "caution": "Some of these results are doubtful; see the notes after them.", "structure": {"cell": {"a": 9.948}, "sites": [["Tl", "8c", 0.25, 0.25, 0.25], ["Cu", "4a", 0, 0, 0], ["As", "4b", 0.5, 0.5, 0.5], ["Cl", "24e", 0.2474, 0, 0]], "relaxed_in": "r²SCAN", "starting_structure": "a calculated one from the Open Quantum Materials Database"}, "values": {"electron_mass_mₑ": 0.38, "electron_density_of_states_mass_mₑ": 0.96, "effective_density_of_conduction_states_at_300_K_per_cm3": 2.4e+19, "conduction_bottom_at": "L", "distance_to_the_next_conduction_band_eV": 2.0, "hole_mass_mₑ": 0.49, "hole_density_of_states_mass_mₑ": 1.2, "effective_density_of_valence_states_at_300_K_per_cm3": 3.4e+19, "valence_top_at": "X", "distance_to_the_next_valence_band_eV": 0.45}, "ground_state": {"method": "r²SCAN", "program": "dft", "energy_above_hull_meV_per_atom": 28, "magnetic_order": "none"}, "notes_on_the_results": {"notes": ["The gap of these bands, 0.70 eV, is well under HSE06's with spin–orbit coupling, 1.50, so their edges may be other states than the real ones, or have other shapes."], "on_the_method": {"known_error": "These bands' gap is far from HSE06's, which our tests don't cover, and a light band's mass can then be off by a factor of two or more."}}, "run_times": {"this_property": ["r²SCAN single point with band energies (10 atoms, 5×5×5 k-mesh, bands at 16 k-points): 11 s on 4 vCPUs (Intel Xeon).", "r²SCAN single point with band energies, 5 runs (10 atoms, 5×5×5 k-mesh): from 9 s (bands at 184 k-points) to 19 s (bands at 320 k-points) on 16 vCPUs (Intel Xeon), summing to 67 s.", "BoltzTraP2, band interpolation and Boltzmann transport (10 atoms, 2 bands, 406 irreducible k-points): 12 s on 4 vCPUs (AMD EPYC).", "Together these used 19 vCPU-minutes."]}}